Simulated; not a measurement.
{"formula": "Rb2GeS3", "space_group": "C2/m", "property": "Bader charges", "method": {"name": "r²SCAN+rVV10, with Bader's analysis of the density", "program": "our DFT code", "known_error": "In our tests on over 100 crystals, our DFT code's and VASP's mean charges of an element differed by 0.01 e in the median, and by about 0.3 e at most, in perchlorates, where our DFT code's match a calculation with all the electrons."}, "notes": ["Sites are numbered by element in the order of the structure's list, and are given only where an element's atoms differ by 0.05 e or more.", "A Bader charge is not an oxidation state: in a salt it's usually smaller, and in an alloy it also counts how the atoms share the space.", "Our own script averages the atoms' charges, and gives any maximum of the density on a bond between two like atoms of a non-metal or metalloid to those atoms.", "The remaining notes are on the crystal's structure and ground state.", "The gap in r²SCAN+rVV10 is typically 20 to 30% too narrow, by our tests."], "caution": "The crystal's structure or ground state is in some doubt; see the notes after the results.", "values": {"mean_charges_e": {"Rb": 0.83, "Ge": 1.41, "S": -1.02}, "charges_of_unlike_sites_e": {"S1": -0.95, "S2": -1.07, "S3": -1.05}, "mean_basin_volumes_Å3": {"Rb": 28.8, "Ge": 13.3, "S": 36.2}}, "structure": {"cell": {"a": 13.324, "b": 6.865, "c": 9.578, "beta": 124.86}, "sites": [["Rb", "4i", 0.082, 0, 0.3626], ["Rb", "4i", 0.3058, 0, 0.1844], ["Ge", "4i", 0.3805, 0, 0.8144], ["S", "4g", 0, 0.2552, 0], ["S", "4i", 0.2035, 0, 0.774], ["S", "4i", 0.3874, 0, 0.5948]], "relaxed_in": "r²SCAN+rVV10", "starting_structure": "a calculated one from the Alexandria database"}, "ground_state": {"method": "r²SCAN+rVV10", "program": "our DFT code", "energy_above_hull_meV_per_atom": 0, "magnetic_order": "none"}, "notes_on_the_results": {"notes": ["The remaining notes are on the crystal's structure and ground state.", "The crystal's relaxation began in space group P-1 with 12 atoms in the primitive cell, and ended within 0.03 Å of the higher symmetry of space group C2/m.", "Learned potentials relaxed some other structures of this formula and put them higher, and DFT didn't calculate them, so one may still be lower."]}, "run_times": {"this_property": ["Our DFT code, r²SCAN+rVV10 single point with Bader charges (12 atoms, 120 k-points): 14 s on 16 vCPUs (Intel Xeon)."]}}